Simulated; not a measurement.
{"formula": "SnS2", "space_group": "P-3m1", "property": "surface energy and band edges", "of": {"face": "(0 0 0 1)", "termination": "S, with Sn at 1.46 Å beneath it as cut"}, "method": {"name": "r²SCAN+rVV10 on a slab, with HSE06 for the band edges that are marked so", "program": "dft", "known_error": "In our tests on ten faces, ionisation energies were on average 0.4 eV off in HSE06 and 0.8 in r²SCAN, and up to 1.1 and 1.7 too low (MgO), and seven faces' affinities 0.3 and 0.4 eV off on average, and up to 0.9 and 1.2; the surface energy is untested."}, "notes": ["Layers, chains or molecules can stay where the learned potential left them, with forces under the limit, so the outer atoms' moves are unsure.", "The cut breaks no bond between nearest neighbours.", "The slab is bare and stoichiometric. A learned potential (PET-OMat) chose its cut and starting positions, from which r²SCAN+rVV10 relaxed it, with its middle held. A reconstruction may have been missed.", "The values leave out spin–orbit coupling.", "The remaining notes are on the crystal's structure and ground state.", "The gap in r²SCAN+rVV10 is typically 20 to 30% too narrow, by our tests."], "structure": {"cell": {"a": 3.661, "c": 5.965}, "sites": [["Sn", "1a", 0, 0, 0], ["S", "2d", "1/3", "2/3", 0.2455]], "relaxed_in": "r²SCAN+rVV10", "starting_structure": "a measured one from the Crystallography Open Database", "slab": {"atoms": 12, "thickness_A": 23.9, "surface_cell": {"a": 3.66, "b": 3.66, "gamma": 120.0}}}, "values": {"surface_energy_J_per_m2": 0.14, "cleavage_energy_meV_per_A2": 17.0, "ionisation_energy_eV": 6.97, "electron_affinity_eV": 5.23, "ionisation_energy_hse06_eV": 7.32, "electron_affinity_hse06_eV": 5.0, "gap_at_face_eV": 1.73, "tensile_surface_stress_averaged_over_directions_N_per_m": 0.1, "outer_atoms_move_out_from_slab_middle_A": {"S": 0.0}}, "measured": ["Measured on SnS2 (P-3m1): electron affinity 4.2 eV.", "Measured on SnS2 (P-3m1): electron affinity 4.24 eV.", "Measured on SnS2 (P-3m1): electron affinity 4.16 eV (single crystal, 300 K, slight surface contamination, possible band bending, XPS and IPES).", "Measured on SnS2 (P-3m1): ionisation energy 6.44 eV (single crystal, 300 K, slight surface contamination, possible band bending, XPS)."], "ground_state": {"method": "r²SCAN+rVV10", "program": "dft", "energy_above_hull_meV_per_atom": 0, "magnetic_order": "none"}, "run_times": {"this_property": ["The learned potential PET-OMat, first guess at the structure, which DFT may not use (3 atoms): 7 s on 4 vCPUs (Intel Xeon).", "The learned potential PET-OMat, screening and relaxations of candidate slabs (at most 128 atoms, 12 faces): 42 s on 16 vCPUs (Intel Xeon).", "r²SCAN+rVV10 relaxation in a fixed cell, 2 runs (25 k-points, cell with vacuum, 2 steps): 11 s (9 atoms) and 26 s (12 atoms) on 4 vCPUs.", "r²SCAN+rVV10 single point, 4 runs: from 3 s (3 atoms, 180 k-points) to 9 s (9 atoms, 36 k-points, cell with vacuum) on 4 vCPUs (AMD EPYC), summing to 25 s.", "r²SCAN+rVV10 single point with band energies, 3 runs: from 2 s (3 atoms, 144 k-points, bands at 1 k-point) to 12 s (12 atoms, 36 k-points, bands at 16 k-points, cell with vacuum) on 4 vCPUs, summing to 17 s.", "HSE06 single point with band energies (3 atoms, 196 k-points, bands at 3 k-points): 15 s on 16 vCPUs (AMD EPYC).", "HSE06 single point (9 atoms, 16 k-points, cell with vacuum): 12 s on 16 vCPUs (Intel Xeon).", "Together these used 24 vCPU-minutes."]}}